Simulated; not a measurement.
{"formula": "Ni4PdAl5", "space_group": "P4/mmm", "property": "orbital make-up of the electronic states", "method": {"name": "r²SCAN, with Löwdin's projections of the states", "program": "our DFT code", "known_error": "In our tests on 61 crystals, our DFT code and VASP agreed within 0.05 eV on a centre and 1 point on a share nine times in ten, but another choice of orbitals often changes a share by 10 to 60% of itself, and typically moves a centre by 0.1 eV, or by 0.3 for an early metal's d and 0.7 for a metal's p."}, "notes": ["Our DFT code projects the states on free atoms' orbitals, made orthogonal by Löwdin's method, and our own script averages over energy, so counts and shares are approximate.", "A shell's centre is the mean energy of the middle 80% of its filled states, over all its element's atoms, and its marks are the means around their 10% and 90% points. Its count includes its share of the bonds, so a formally empty shell has one too.", "Energies are from the Fermi level, and states are counted down to −12 eV, or −17 for Al 3p. A shell may have gaps between its marks, so its centre is a mean and needn't be a level. Weight in a distant band can pull a mark far out, and the centre too.", "Densities of states are of both spins, and are converged to about 5%, except beside narrow peaks and in dips. Those at the Fermi level are averaged over about 0.1 eV, so beside a steep edge they take in its tail.", "The rest of the states lies in shells that aren't named, such as most elements' outer s, or in no orbital, as between the atoms. Most metals' empty p shells aren't projected on, so their neighbours' counts and shares take in part of that weight."], "values": {"filled_shells": {"Ni 3d": {"electrons_per_atom": 9.0, "centre_eV": -2.39, "lower_mark_eV": -4.0, "upper_mark_eV": -1.1}, "Pd 4d": {"electrons_per_atom": 9.4, "centre_eV": -4.16, "lower_mark_eV": -6.2, "upper_mark_eV": -2.3}, "Al 3p": {"electrons_per_atom": 2.4, "centre_eV": -4.54, "lower_mark_eV": -8.4, "upper_mark_eV": -1.2}}, "states_at_the_fermi_level_per_eV_per_atom": 0.38, "mean_states_per_eV_per_atom_in_ranges_from_the_fermi_level": {"−1.5 to 0 eV": 0.47, "−0.3 to 0 eV": 0.44, "0 to 0.3 eV": 0.35, "0 to 1.5 eV": 0.25}, "shares_at_the_fermi_level_percent": {"Ni 3d": 48, "Al 3p": 33, "Pd 4d": 6, "the rest": 14}, "states_at_the_fermi_level_per_eV_per_atom_of_its_element": {"Ni 3d": 0.46, "Pd 4d": 0.22, "Al 3p": 0.25}}, "structure": {"cell": {"a": 2.887, "c": 14.679}, "sites": [["Ni", "2g", 0, 0, 0.2102], ["Ni", "2g", 0, 0, 0.4039], ["Pd", "1a", 0, 0, 0], ["Al", "1d", 0.5, 0.5, 0.5], ["Al", "2h", 0.5, 0.5, 0.1136], ["Al", "2h", 0.5, 0.5, 0.3067]], "relaxed_in": "r²SCAN", "starting_structure": "a calculated one from the Alexandria database"}, "ground_state": {"method": "r²SCAN", "program": "our DFT code", "energy_above_hull_meV_per_atom": 13, "magnetic_order": "none"}, "notes_on_the_results": {"notes": ["Within 1.5 eV of the Fermi level the density of states, per eV and atom and averaged over about 0.1 eV, is highest (0.81) at −0.65 eV. It stays above half of that from −0.93 to −0.03 eV. Within 1.5 eV of the Fermi level it is lowest (0.16) at the upper end of that range."]}, "run_times": {"this_property": ["Our DFT code, r²SCAN single point with density of states (10 atoms, 432 k-points, 2,645-point k-mesh for the density of states): 12 s on 16 vCPUs (AMD EPYC)."]}}